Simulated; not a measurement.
{"formula": "Ca2Cu2Zn", "space_group": "C2/c", "property": "Bader charges", "method": {"name": "r²SCAN, with Bader's analysis of the density", "program": "our DFT code", "known_error": "In our tests on over 100 crystals, our DFT code's and VASP's mean charges of an element differed by 0.01 e in the median, and by about 0.3 e at most, in perchlorates, where our DFT code's match a calculation with all the electrons."}, "notes": ["A Bader charge is not an oxidation state: in a salt it's usually smaller, and in an alloy it also counts how the atoms share the space.", "Our own script averages the atoms' charges, and gives any maximum of the density on a bond between two like atoms of a non-metal or metalloid to those atoms.", "Electrons between the atoms, as in an electride, count as an atom's unless the density has a maximum there."], "values": {"mean_charges_e": {"Ca": 1.31, "Cu": -0.94, "Zn": -0.75}, "mean_basin_volumes_Å3": {"Ca": 15.1, "Cu": 23.8, "Zn": 25.4}}, "structure": {"cell": {"a": 9.694, "b": 5.662, "c": 7.704, "beta": 102.84}, "sites": [["Ca", "8f", 0.1496, 0.1346, 0.1488], ["Cu", "8f", 0.1337, 0.3639, 0.502], ["Zn", "4e", 0, 0.6275, 0.25]], "relaxed_in": "r²SCAN", "starting_structure": "a calculated one from the Alexandria database"}, "ground_state": {"method": "r²SCAN", "program": "our DFT code", "energy_above_hull_meV_per_atom": 8, "magnetic_order": "none"}, "run_times": {"this_property": ["Our DFT code, r²SCAN single point with Bader charges (10 atoms, 450 k-points): 17 s on 16 vCPUs (AMD EPYC)."]}}